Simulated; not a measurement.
{"formula": "HfCo6Ga6", "space_group": "Immm", "property": "magnetic ground state among collinear orders", "method": {"name": "r²SCAN", "program": "dft", "known_error": "On metals of V to Ni other than oxides and halides in our tests, it told rightly whether a magnet has a net moment or is an antiferromagnet in 82 of 96, made strong magnets' net moments 14% too large on average, and gave moments to 13 of 22 that have no magnetic order. Its competing phases and elements may have used any of our builds. Put on one zero, their energies agreed within 0.13 meV per atom in nine of ten, but about one magnetic run in fifty ended in another state."}, "notes": ["The moments are spins alone, and a site's is that within a sphere whose radius is about 0.4 of its atom's shortest bond.", "A label such as Co1 counts that element's sites, in the structure's order.", "The values with spin–orbit coupling rest on a further run, with no atom moved and the spins started along c. All the others leave it out.", "r²SCAN puts the magnetic metals Cr, Fe and Co too low in energy beside many of their compounds, so one that has been made can seem unstable, most of all where that element is among its competing phases.", "Plain r²SCAN's moments in the antiferromagnetic metals that we tested were about right where the measured ones are large, but 1 to 2 μB too high where those are about 2 μB or less. Plain r²SCAN also gives moments, small or large, to many metals that have no magnetic order."], "caution": "Some of these results are doubtful; see the notes after them.", "structure": {"cell": {"a": 4.929, "b": 8.295, "c": 8.437}, "sites": [["Hf", "2a", 0, 0, 0], ["Co", "4h", 0, 0.2617, 0.5], ["Co", "8k", 0.25, 0.25, 0.25], ["Ga", "4g", 0, 0.3405, 0], ["Ga", "4i", 0, 0, 0.344], ["Ga", "4j", 0.5, 0, 0.183]], "relaxed_in": "r²SCAN", "starting_structure": "a calculated one from the Alexandria database"}, "values": {"magnetic_order": "antiferromagnetic", "kind_of_order_is_decided_in_this_method": true, "net_moment_μB_per_formula_unit": 0.0, "site_moments_μB": {"Co1": [1.69, -1.69], "Co2": [1.65, -1.65], "Ga1": [0.03, -0.03]}, "with_spin_orbit": {"sizes_of_spin_moments_μB": {"Co": 1.66}}, "without_it_on_the_same_k_points": {"sizes_of_spin_moments_μB": {"Co": 1.67}}, "list_of_orders": [{"order": "the ground state's order (spins opposed in none of the Co1–Co2 pairs at 2.44 Å, all of the Co1–Co1 pairs at 3.98 Å and all of the Co2–Co2 pairs at 4.16 Å)", "energy_meV_per_magnetic_atom": -11.2}, {"order": "parallel spins", "energy_meV_per_magnetic_atom": 0}, {"order": "spins opposed in half of the Co1–Co2 pairs at 2.44 Å, none of the Co1–Co1 pairs at 3.98 Å and all of the Co2–Co2 pairs at 4.16 Å", "energy_meV_per_magnetic_atom": 78}, {"order": "spins opposed in all of the Co1–Co2 pairs at 2.44 Å, all of the Co1–Co1 pairs at 3.98 Å and all of the Co2–Co2 pairs at 4.16 Å (1.0 to 1.5 μB on Co)", "energy_meV_per_magnetic_atom": 115}]}, "ground_state": {"method": "r²SCAN", "program": "dft", "energy_above_hull_meV_per_atom": 16}, "notes_on_the_results": {"notes": ["By their coarse meshes of k-points, the list's energies can be several meV off.", "Spins are parallel out to 2.46 Å, and opposed in all of the Co1–Co1 pairs at 3.95 Å and in all of the Co2–Co2 pairs at 4.15 Å. The spins form alternating (010) layers, 4.1 Å apart.", "This is the lowest state found from 18 collinear starts. The list's distances and energies, per Co, are from rougher runs with fewer k-points, on the structure relaxed from parallel spins. With the two compared states relaxed and with the full k-points, this state lies 12.0 meV per Co below parallel spins. The list leaves out further states, from +89 up."]}}